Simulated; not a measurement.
{"formula": "Ti(PO4)F", "space_group": "C2/c", "property": "band gap under pressure", "method": {"name": "r²SCAN, from cells of slightly less and more volume with the shape and atoms relaxed, at 0 K", "program": "dft", "known_error": "In our tests of r²SCAN on nine mostly stiff crystals without moments, the gap's dE/d ln V was on average 1.0 eV from the measured one and its dE/dP 7 meV per GPa, though a soft crystal's error per GPa can be many times that."}, "notes": ["The remaining notes are on the crystal's structure and ground state.", "In a wide-gap oxide of Ti, V, Nb, Ta, Mo or W, the gap in r²SCAN is typically 0 to 15% below the measured edge of absorption, by our tests."], "caution": "Some of these results are doubtful; see the notes after them.", "values": {"gap_slope_with_pressure_meV_per_GPa": null, "gap_slope_with_log_volume_eV": null, "least_direct_gap_slope_with_log_volume_eV": null, "hydrostatic_bulk_modulus_GPa": 52.5}, "structure": {"cell": {"a": 7.334, "b": 7.123, "c": 7.317, "beta": 118.73}, "sites": [["Ti", "4c", 0.25, 0.25, 0], ["P", "4e", 0, 0.1286, 0.25], ["O", "8f", 0.1034, 0.2538, 0.1567], ["O", "8f", 0.1644, -0.0027, 0.9199], ["F", "4e", 0, 0.6685, 0.25]], "relaxed_in": "r²SCAN", "starting_structure": "a calculated one from the Materials Project"}, "ground_state": {"method": "r²SCAN", "program": "dft", "energy_above_hull_meV_per_atom": 0, "band_gap_eV": 3.02, "magnetic_order": "none"}, "notes_on_the_results": {"notes": ["With 2% less and more volume (steps of 0.02 in ln V), and the shape and atoms relaxed, the pressure changes by +1.14 and −0.96 GPa, which is a bulk modulus of 52.5 GPa. Each 1% of volume changes a by −0.09%, b by 0.81% and c by 0.23%, and the angles too.", "The r²SCAN gap changes by +53 meV when squeezed and by −62 meV when stretched. Those make no single slope. The squeezed side alone gives a dE/d ln V of −2.64 eV and the stretched side −3.09, and neither counts as a result.", "The least direct gap changes by +53 meV when squeezed and by −61 meV when stretched. Those make no single slope. The squeezed side alone gives a dE/d ln V of −2.63 eV and the stretched side −3.04, and neither counts as a result."]}, "run_times": {"this_property": ["r²SCAN relaxation in a fixed cell, 7 runs (14 atoms, 243 k-points): from 11 s (2 steps) to 19 s (5 steps) on 16 vCPUs (AMD EPYC), summing to 1.8 min.", "r²SCAN single point with band energies, 3 runs (14 atoms, bands at 43 k-points): from 17 s (60 k-points) to 19 s (75 k-points) on 4 vCPUs (AMD EPYC), summing to 54 s.", "Together these used 33 vCPU-minutes."]}}